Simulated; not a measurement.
{"material": "amorphous Ge₁O₁.₄₅N₀.₃₆ on GaN", "family": "amorphous insulators on GaN and silicon carbide", "design": {"channel": "GaN", "host": "Ge", "guest": null, "share": 0.5, "nitrogen": 0.2}, "what": "one cell of amorphous Ge₁O₁.₄₅N₀.₃₆", "formula": "Ge42N16O60", "method": "Quenched from the melt with the learned potential PET-MAD, which also gave the vibrations, and relaxed with its cell in r²SCAN (our DFT code). The gap with vibrations is from one snapshot, so its difference from the gap at rest is noisy. A gap is at Γ. It passes over one filled level for every 20 anions, and up to as many empty ones that are spread over fewer than ten atoms. The optical permittivity is from r²SCAN in VASP.", "check_against_measurements": {"summary": "Barriers for holes were compared with 18 photoemission values from three groups, mostly of simple oxides on GaN. A change of insulator within one group's values was 0.63 eV off, against 1.03 eV for predicting no change, but among the metal oxides alone it was hardly better than predicting no change. Barriers for electrons failed the same check (1.6 eV off, no better than no change), and oxynitrides, the interface's own dipole and the other properties are unchecked.", "properties": {"barrier for holes": {"bar": "missed, with an error in a change of 0.63 eV, where 0.5 was allowed and predicting no change gives 1.03", "least_change_taken_as_resolved": "0.65 eV"}}, "failed": {"barrier for electrons": "an error in a change of 1.63 eV, against a bar of 0.50 and 1.60 for predicting no change"}}, "known_limit": "Against 12 measured cases on GaN and SiC, ten of this method's conduction edges were within about 0.8 eV, as often high as low. MgO's was about 3 eV too low, and that of an oxide of Al and Ti 1.5 eV too high. So a change in the barrier for electrons between insulators was no better than predicting none.", "caveats": ["By our own rule, a cell is partly crystallised if its cations' strongest Bragg peak is over half a perfect crystal's. Glassy ones have 0.15 to 0.4 of it, and some lie between.", "The hybrid's gaps of these glasses can miss those of real films by about 2 eV either way. Silica's is 9.9 eV against a measured 8.9 (Afanas'ev and Stesmans, 2000), and MgO's barriers on GaN are 2.3 eV for holes and 0.1 for electrons, against a measured 1.2 and 2.8 (Supardan and colleagues, 2019)."], "quench_ps": 14.4, "partly_crystallised": false, "density_g_cm3": 3.821, "optical_permittivity_zz": 3.054, "gap_ev": {"r2scan": 2.66, "hse06": 3.719, "dielectric_dependent_pbe0": 5.212, "dielectric_dependent_pbe0_with_vibrations": 5.073}, "cations": {"Ge": {"anions_around": 4.024, "median_bond_angstrom": 1.772}}, "largest_force_left_ev_angstrom": 0.034, "structure_from_learned_potential": {"lattice_angstrom": [[12.32, 0.0, 0.0], [0.0, 12.32, 0.0], [0.0, 0.0, 12.32]], "sites_fractional": [["O", 0.3206, 0.7292, 0.224], ["O", 0.4129, 0.1775, 0.5292], ["O", 0.1252, 0.5833, 0.1815], ["O", 0.5994, 0.8929, 0.4583], ["Ge", 0.2157, 0.0896, 0.122], ["Ge", 0.2744, 0.4523, 0.4238], ["Ge", 0.0442, 0.8356, 0.3593], ["Ge", 0.338, 0.2919, 0.2347], ["O", 0.5419, 0.9376, 0.974], ["O", 0.3943, 0.7589, 0.4275], ["O", 0.548, 0.3741, 0.5299], ["Ge", 0.6787, 0.0755, 0.1646], ["O", 0.135, 0.0657, 0.6462], ["N", 0.6715, 0.4277, 0.2967], ["Ge", 0.7207, 0.252, 0.9902], ["Ge", 0.9116, 0.8432, 0.937], ["Ge", 0.4686, 0.8484, 0.511], ["O", 0.683, 0.2853, 0.8584], ["O", 0.1558, 0.6145, 0.6162], ["Ge", 0.6889, 0.1827, 0.7602], ["O", 0.102, 0.1702, 0.119], ["Ge", 0.8384, 0.705, 0.436], ["O", 0.4045, 0.9918, 0.3736], ["Ge", 0.1803, 0.4871, 0.0876], ["O", 0.2738, 0.5523, 0.0094], ["O", 0.37, 0.7538, 0.7515], ["Ge", 0.8202, 0.4114, 0.2827], ["O", 0.9877, 0.7126, 0.736], ["O", 0.7217, 0.954, 0.6415], ["O", 0.9985, 0.323, 0.5298], ["O", 0.9491, 0.9512, 0.7136], ["O", 0.1915, 0.6539, 0.8398], ["O", 0.5621, 0.0261, 0.2224], ["Ge", 0.0231, 0.381, 0.4034], ["O", 0.687, 0.203, 0.234], ["O", 0.1022, 0.9049, 0.4657], ["N", 0.6871, 0.1098, 0.0245], ["O", 0.3081, 0.3247, 0.3712], ["O", 0.5354, 0.5752, 0.4531], ["Ge", 0.1037, 0.305, 0.1652], ["Ge", 0.5432, 0.2327, 0.5385], ["Ge", 0.8807, 0.6725, 0.651], ["O", 0.9991, 0.975, 0.2599], ["Ge", 0.1078, 0.0413, 0.5086], ["N", 0.8263, 0.1312, 0.747], ["O", 0.3069, 0.5657, 0.3352], ["O", 0.1772, 0.8316, 0.674], ["O", 0.9324, 0.8694, 0.0785], ["Ge", 0.3519, 0.0547, 0.4945], ["N", 0.3727, 0.9387, 0.5858], ["Ge", 0.8541, 0.9542, 0.2978], ["Ge", 0.6114, 0.3271, 0.2047], ["Ge", 0.4841, 0.4944, 0.5611], ["N", 0.7932, 0.9216, 0.8834], ["N", 0.0567, 0.4014, 0.0633], ["O", 0.0624, 0.2912, 0.3002], ["O", 0.7892, 0.2163, 0.5315], ["O", 0.8886, 0.4854, 0.9189], ["Ge", 0.6663, 0.9938, 0.9319], ["Ge", 0.0518, 0.911, 0.1356], ["O", 0.609, 0.1877, 0.4212], ["Ge", 0.4994, 0.6969, 0.7222], ["O", 0.3437, 0.4778, 0.5434], ["Ge", 0.1307, 0.7082, 0.7226], ["O", 0.872, 0.708, 0.945], ["O", 0.1175, 0.7008, 0.3872], ["N", 0.7848, 0.7501, 0.5649], ["O", 0.8449, 0.2781, 0.3323], ["O", 0.443, 0.5986, 0.8929], ["Ge", 0.4241, 0.0214, 0.2365], ["O", 0.7741, 0.9705, 0.1821], ["N", 0.1665, 0.9674, 0.0612], ["N", 0.1309, 0.4765, 0.4347], ["Ge", 0.3126, 0.658, 0.9162], ["Ge", 0.8124, 0.9816, 0.7461], ["O", 0.9225, 0.4733, 0.3582], ["O", 0.5021, 0.5565, 0.6857], ["Ge", 0.912, 0.4096, 0.0347], ["O", 0.1121, 0.8099, 0.228], ["O", 0.5951, 0.7326, 0.8232], ["N", 0.9408, 0.628, 0.5179], ["O", 0.0525, 0.8522, 0.9007], ["O", 0.5413, 0.7346, 0.0565], ["Ge", 0.5678, 0.656, 0.9404], ["Ge", 0.926, 0.2053, 0.562], ["Ge", 0.1574, 0.9558, 0.9021], ["Ge", 0.0823, 0.6001, 0.4978], ["Ge", 0.7501, 0.1867, 0.3954], ["Ge", 0.671, 0.8406, 0.5758], ["O", 0.8591, 0.2773, 0.0168], ["O", 0.3878, 0.9216, 0.1421], ["N", 0.9268, 0.1777, 0.7088], ["Ge", 0.1943, 0.6763, 0.2591], ["Ge", 0.4514, 0.8462, 0.0368], ["O", 0.3337, 0.782, 0.9848], ["N", 0.3309, 0.1384, 0.1952], ["Ge", 0.8076, 0.5969, 0.8861], ["N", 0.8963, 0.8189, 0.3542], ["N", 0.2844, 0.9613, 0.8377], ["O", 0.7982, 0.6001, 0.7431], ["O", 0.5891, 0.2094, 0.6675], ["O", 0.0758, 0.0739, 0.8725], ["Ge", 0.412, 0.6697, 0.3206], ["O", 0.635, 0.0583, 0.8101], ["O", 0.7939, 0.05, 0.3811], ["O", 0.6819, 0.5728, 0.953], ["O", 0.9859, 0.104, 0.4771], ["Ge", 0.6246, 0.5611, 0.3416], ["O", 0.6375, 0.3401, 0.0673], ["O", 0.8419, 0.4553, 0.15], ["Ge", 0.305, 0.8855, 0.7169], ["Ge", 0.0275, 0.0703, 0.7403], ["O", 0.5311, 0.6292, 0.2549], ["O", 0.223, 0.0946, 0.4471], ["O", 0.7467, 0.6328, 0.3531], ["O", 0.4735, 0.3245, 0.223], ["N", 0.2407, 0.3637, 0.1534], ["N", 0.5458, 0.7737, 0.6112]]}, "structure_after_r2scan": {"lattice_angstrom": [[12.124, 0.088, 0.095], [0.088, 12.119, 0.039], [0.095, 0.039, 12.526]], "sites_fractional": [["O", 0.3247, 0.7164, 0.2199], ["O", 0.4082, 0.1844, 0.5376], ["O", 0.1214, 0.5803, 0.1872], ["O", 0.6044, 0.8992, 0.4594], ["Ge", 0.2403, 0.1203, 0.0561], ["Ge", 0.283, 0.4429, 0.4265], ["Ge", 0.048, 0.8447, 0.3511], ["Ge", 0.346, 0.2843, 0.2376], ["O", 0.5376, 0.9347, 0.9805], ["O", 0.3936, 0.7654, 0.4199], ["O", 0.5655, 0.3756, 0.5412], ["Ge", 0.6721, 0.0761, 0.1671], ["O", 0.1304, 0.0661, 0.6399], ["N", 0.6749, 0.4304, 0.2989], ["Ge", 0.713, 0.2539, 0.9914], ["Ge", 0.9152, 0.8446, 0.9426], ["Ge", 0.4679, 0.8538, 0.5026], ["O", 0.6713, 0.2884, 0.8623], ["O", 0.1712, 0.6227, 0.6079], ["Ge", 0.6789, 0.1846, 0.7657], ["O", 0.1093, 0.1519, 0.135], ["Ge", 0.8454, 0.7077, 0.4387], ["O", 0.4102, 0.995, 0.3781], ["Ge", 0.1773, 0.4772, 0.0985], ["O", 0.2629, 0.55, 0.015], ["O", 0.3643, 0.7566, 0.7391], ["Ge", 0.8238, 0.4081, 0.2818], ["O", 0.994, 0.7001, 0.7361], ["O", 0.7105, 0.9519, 0.6532], ["O", 0.9899, 0.3269, 0.5313], ["O", 0.9416, 0.9475, 0.7089], ["O", 0.1953, 0.6472, 0.8356], ["O", 0.567, 0.0052, 0.2263], ["Ge", 0.0271, 0.3804, 0.4064], ["O", 0.6716, 0.2045, 0.2367], ["O", 0.1077, 0.9074, 0.4587], ["N", 0.6781, 0.1115, 0.0287], ["O", 0.3149, 0.3141, 0.3745], ["O", 0.5332, 0.5748, 0.4531], ["Ge", 0.1051, 0.287, 0.1748], ["Ge", 0.5422, 0.2337, 0.5444], ["Ge", 0.8859, 0.6716, 0.6507], ["O", 0.002, 0.977, 0.2614], ["Ge", 0.1057, 0.0446, 0.504], ["N", 0.8187, 0.133, 0.7491], ["O", 0.3182, 0.5564, 0.3425], ["O", 0.1713, 0.8384, 0.6756], ["O", 0.943, 0.8743, 0.0788], ["Ge", 0.3506, 0.0628, 0.4922], ["N", 0.3698, 0.943, 0.5804], ["Ge", 0.854, 0.9554, 0.2957], ["Ge", 0.6076, 0.3376, 0.2057], ["Ge", 0.4872, 0.4934, 0.5632], ["N", 0.793, 0.9234, 0.8892], ["N", 0.0554, 0.3895, 0.0748], ["O", 0.0626, 0.2834, 0.3099], ["O", 0.7801, 0.2178, 0.5282], ["O", 0.8964, 0.4848, 0.9226], ["Ge", 0.6622, 0.9932, 0.939], ["Ge", 0.0625, 0.9311, 0.1297], ["O", 0.601, 0.1859, 0.4251], ["Ge", 0.496, 0.7007, 0.715], ["O", 0.3484, 0.4628, 0.5476], ["Ge", 0.1389, 0.7077, 0.7201], ["O", 0.8683, 0.7089, 0.9506], ["O", 0.1205, 0.7027, 0.3818], ["N", 0.7908, 0.7539, 0.5666], ["O", 0.8418, 0.2702, 0.3272], ["O", 0.4381, 0.5917, 0.8931], ["Ge", 0.4236, 0.0233, 0.2378], ["O", 0.7832, 0.9814, 0.1788], ["N", 0.1746, 0.9729, 0.0467], ["N", 0.137, 0.4728, 0.4392], ["Ge", 0.3071, 0.6516, 0.9228], ["Ge", 0.8056, 0.9807, 0.7516], ["O", 0.9245, 0.4718, 0.356], ["O", 0.5015, 0.5573, 0.6848], ["Ge", 0.9135, 0.4037, 0.0364], ["O", 0.1188, 0.8164, 0.2234], ["O", 0.5873, 0.7335, 0.8185], ["N", 0.9478, 0.6274, 0.5187], ["O", 0.0516, 0.8469, 0.8907], ["O", 0.5394, 0.7258, 0.0519], ["Ge", 0.5636, 0.6522, 0.9335], ["Ge", 0.9179, 0.2066, 0.5618], ["Ge", 0.157, 0.9536, 0.9003], ["Ge", 0.0928, 0.603, 0.4956], ["Ge", 0.7436, 0.185, 0.3946], ["Ge", 0.671, 0.8425, 0.5758], ["O", 0.8545, 0.2739, 0.012], ["O", 0.3892, 0.9113, 0.1538], ["N", 0.9203, 0.1787, 0.7067], ["Ge", 0.1904, 0.6823, 0.2507], ["Ge", 0.4466, 0.8408, 0.0441], ["O", 0.3298, 0.7807, 0.9832], ["N", 0.346, 0.142, 0.1939], ["Ge", 0.8124, 0.5967, 0.886], ["N", 0.8995, 0.8204, 0.3538], ["N", 0.284, 0.9674, 0.83], ["O", 0.8019, 0.6014, 0.7453], ["O", 0.5777, 0.2028, 0.6737], ["O", 0.0664, 0.0697, 0.8651], ["Ge", 0.413, 0.6656, 0.323], ["O", 0.631, 0.0575, 0.8182], ["O", 0.787, 0.0459, 0.3821], ["O", 0.6813, 0.5687, 0.9433], ["O", 0.979, 0.1047, 0.4758], ["Ge", 0.6288, 0.5647, 0.3451], ["O", 0.6336, 0.3466, 0.0693], ["O", 0.8388, 0.4507, 0.1493], ["Ge", 0.303, 0.8936, 0.71], ["Ge", 0.0228, 0.0663, 0.7352], ["O", 0.5396, 0.6377, 0.2594], ["O", 0.2207, 0.1055, 0.4464], ["O", 0.7508, 0.6368, 0.3609], ["O", 0.4693, 0.3593, 0.2263], ["N", 0.2391, 0.3569, 0.1649], ["N", 0.5444, 0.7723, 0.6018]]}, "run_times": ["r²SCAN and HSE06 on the channel's crystal in our DFT code (4 atoms): 11 s on 16 vCPUs (Intel Xeon).", "melt, quench and vibrations of the glass with PET-MAD, 6 runs (118 atoms): 2,355 to 3,164 s each on 4 vCPUs (AMD EPYC, Intel Xeon).", "r²SCAN relaxation of the glass in our DFT code, 6 runs (118 atoms): 177 to 550 s each on 16 vCPUs (AMD EPYC, Intel Xeon).", "levels of the glass in our DFT code, once with HSE06 and twice with dielectric-dependent PBE0, 6 runs (118 atoms): 454 to 1,623 s each on 16 vCPUs (AMD EPYC, Intel Xeon).", "melt and quench of the insulator on the channel with PET-MAD, 10 runs (300 atoms): 573 to 1,973 s each on 16 vCPUs (AMD EPYC, Intel Xeon).", "r²SCAN relaxation of the stack in our DFT code, 10 runs (390 atoms): 451 to 2,076 s each on 16 vCPUs (AMD EPYC, Intel Xeon)."]}